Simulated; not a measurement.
{"formula": "La2Au12Si7", "space_group": "P-3", "property": "relaxed structure and formation energy", "method": {"name": "r²SCAN", "program": "our DFT code", "known_error": "On alloys and other crystals with few anions or none in our tests, it missed measured formation enthalpies by 0.05 eV per atom and volumes by 1.5% on average. Its competing phases and elements may have used any of our builds. Put on one zero, their energies agreed within 0.13 meV per atom in nine of ten, but about one magnetic run in fifty ended in another state."}, "notes": ["A learned potential took the relaxation's first steps, and DFT finished it. No distortion of lower symmetry was looked for, except any that an order of spins or orbitals brings, so the crystal may be unstable against one.", "The values with spin–orbit coupling rest on a further run, with no atom moved. All the others leave it out. In our tests on six compounds, our DFT code and VASP differed by 0.01 eV per atom on average in the coupling's effect on the formation energy.", "The hull is built from a list of measured and predicted phases of these elements, in the same method. Most of those were relaxed by a learned potential and then loosely by DFT, which in a few left the potential's cell as it was.", "In our tests the cohesive energies of 22 transition metals missed by 0.4 eV per atom on average, and a compound carries its elements' errors in proportion.", "The states at the Fermi level are averaged over about 0.1 eV.", "A label such as Au1 counts that element's sites, in the structure's order.", "The formation energy is relative to double hcp La, fcc Au and diamond Si.", "Our list of phases has no other structure of this formula, so none was compared."], "structure": {"cell": {"a": 10.043, "c": 4.448}, "sites": [["La", "2d", "1/3", "2/3", 0.2612], ["Au", "6g", 0.0683, 0.4538, 0.7459], ["Au", "6g", 0.1233, 0.2612, 0.2926], ["Si", "1a", 0, 0, 0], ["Si", "6g", 0.1096, 0.7153, 0.7835]], "relaxed_in": "r²SCAN", "before_relaxation": {"source": "a calculated one from the Alexandria database", "space_group": "P-3", "cell": {"a": 10.116, "c": 4.473}, "sites": [["La", "2d", "1/3", "2/3", 0.2605], ["Au", "6g", 0.0673, 0.4534, 0.7461], ["Au", "6g", 0.1228, 0.2614, 0.2878], ["Si", "1a", 0, 0, 0], ["Si", "6g", 0.1113, 0.716, 0.7811]]}}, "values": {"formation_energy_eV_per_atom": -0.288, "energy_above_hull_meV_per_atom": 71, "cohesive_energy_eV_per_atom": 4.17, "band_gap_eV": 0.0, "states_at_fermi_level_per_eV_per_atom": 0.27, "unenhanced_sommerfeld_coefficient_mJ_per_K2_per_mol_of_atoms": 0.63, "density_g_per_cm3": 12.13, "volume_Å3_per_atom": 18.5, "magnetic_order": "none", "formation_energy_with_spin_orbit_eV_per_atom": -0.309, "band_gap_with_spin_orbit_eV": 0.0, "states_at_fermi_level_with_spin_orbit_per_eV_per_atom": 0.27, "dimensions_of_bonding": 3, "is_polar": false, "nearest_neighbours_Å": {"Au–Si": 2.45, "La–Au": 3.26}, "neighbours": {"La": "12 Au at 3.26 to 3.59 Å and 6 Si (3 at 3.30 and 3 at 3.43 Å)", "Au1": "4 Si at 2.45 to 2.93 Å, 5 Au at 2.91 to 3.32 Å and 3 La (1 at 3.26, 1 at 3.35 and 1 at 3.59 Å)", "Au2": "4 Si at 2.49 to 2.72 Å, 5 Au at 2.91 to 3.32 Å and 1 La at 3.53 Å [2 more Au at 3.46 Å]", "Si1": "6 Au at 2.62 Å [octahedron, angles 83 to 97°]", "Si2": "7 Au at 2.45 to 2.93 Å and 2 La at 3.30 and 3.43 Å"}, "shortest_distances_of_other_pairs_Å": {"Si–Si": 3.67}, "lowest_mixture_of_other_formulas": [{"formula": "LaAu4Si2", "space_group": "Cmmm", "share_of_atoms": 0.667, "formation_energy_eV_per_atom": -0.531, "structure_is_by_analogy": true}, {"formula": "Au4Si", "space_group": "I-42m", "share_of_atoms": 0.238, "formation_energy_eV_per_atom": -0.019, "structure_is_from": "OQMD"}, {"formula": "Si", "share_of_atoms": 0.095}], "energy_above_that_mixture_meV_per_atom": 71}, "notes_on_the_results": {"notes": ["No lower state came from starting with parallel spins."]}, "run_times": {"relaxation_and_ground_state": ["The learned potential PET-MAD, first guess at the structure, which DFT may not use (21 atoms): 12 s on 4 vCPUs (AMD EPYC).", "Our DFT code, r²SCAN single point, 2 runs (21 atoms): 25 s (84 k-points, light settings) and 68 s (24 k-points, spin-polarised) on 4 vCPUs (Intel Xeon).", "Our DFT code, r²SCAN single point, 3 runs (21 atoms): from 9 s (84 k-points, spin-polarised, light settings) to 18 s (275 k-points) on 16 vCPUs (Intel Xeon), summing to 42 s.", "Our DFT code, r²SCAN relaxation (21 atoms, 144 k-points, 6 steps): 24 s on 16 vCPUs (Intel Xeon).", "Our DFT code, r²SCAN single point with band energies (21 atoms, 144 k-points, bands at 116 k-points): 54 s on 16 vCPUs (Intel Xeon).", "Our DFT code, r²SCAN single point with density of states (21 atoms, 45 k-points, 360-point k-mesh for the density of states): 19 s on 16 vCPUs (Intel Xeon).", "Our DFT code, r²SCAN+SOC single point with density of states (21 atoms, 45 k-points, 360-point k-mesh for the density of states): 1.9 min on 16 vCPUs (Intel Xeon).", "Together these used 74 vCPU-minutes."]}}